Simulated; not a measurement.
{"formula": "Th6TcIn2", "space_group": "P-62m", "property": "orbital make-up of the electronic states", "method": {"name": "r²SCAN, with Löwdin's projections of the states", "program": "our DFT code", "known_error": "In our tests on 61 crystals, our DFT code and VASP agreed within 0.05 eV on a centre and 1 point on a share nine times in ten, but another choice of orbitals often changes a share by 10 to 60% of itself, and typically moves a centre by 0.1 eV, or by 0.3 for an early metal's d and 0.7 for a metal's p."}, "notes": ["Our DFT code projects the states on free atoms' orbitals, made orthogonal by Löwdin's method, and our own script averages over energy, so counts and shares are approximate.", "A shell's centre is the mean energy of the middle 80% of its filled states, over all its element's atoms, and its marks are the means around their 10% and 90% points. Its count includes its share of the bonds, so a formally empty shell has one too.", "Energies are from the Fermi level, and states are counted down to −12 eV, or −17 for Th 6d, In 5s and In 5p. A shell may have gaps between its marks, so its centre is a mean and needn't be a level. Weight in a distant band can pull a mark far out, and the centre too.", "Densities of states are of both spins, and are converged to about 5%, except beside narrow peaks and in dips. Those at the Fermi level are averaged over about 0.1 eV, so beside a steep edge they take in its tail.", "The rest of the states lies in shells that aren't named, such as most elements' outer s, or in no orbital, as between the atoms. Most metals' empty p shells aren't projected on, so their neighbours' counts and shares take in part of that weight.", "The d shell of Th is wide enough to take in part of the neighbours' states, so its weight in the filled states and at the Fermi level can be too high.", "The f shell of Th is empty in the free atom, so its count is mixed in from other states, and its weight in the filled states and at the Fermi level depends much on the projection.", "These states are calculated without spin–orbit coupling, which would split In 5p, Th 5f and Th 6d."], "values": {"filled_shells": {"Th 6d": {"electrons_per_atom": 2.9, "centre_eV": -1.58, "lower_mark_eV": -3.7, "upper_mark_eV": -0.3}, "Th 5f": {"electrons_per_atom": 0.4, "centre_eV": -1.03, "lower_mark_eV": -2.6, "upper_mark_eV": -0.2}, "Tc 4d": {"electrons_per_atom": 6.1, "centre_eV": -1.95, "lower_mark_eV": -2.9, "upper_mark_eV": -0.7}, "In 5s": {"electrons_per_atom": 1.1, "centre_eV": -5.53, "lower_mark_eV": -6.4, "upper_mark_eV": -2.9}, "In 5p": {"electrons_per_atom": 2.0, "centre_eV": -1.69, "lower_mark_eV": -3.4, "upper_mark_eV": -0.3}}, "states_at_the_fermi_level_per_eV_per_atom": 0.83, "mean_states_per_eV_per_atom_in_ranges_from_the_fermi_level": {"−1.5 to 0 eV": 1.13, "−0.3 to 0 eV": 1.15, "0 to 0.3 eV": 0.91, "0 to 1.5 eV": 1.25}, "shares_at_the_fermi_level_percent": {"Th 6d": 56, "Th 5f": 18, "In 5p": 10, "Tc 4d": 5, "In 5s": 2, "the rest": 9}, "states_at_the_fermi_level_per_eV_per_atom_of_its_element": {"Th 6d": 0.7, "Th 5f": 0.23, "Tc 4d": 0.34, "In 5s": 0.066, "In 5p": 0.38}}, "structure": {"cell": {"a": 8.891, "c": 3.819}, "sites": [["Th", "3f", 0.3942, 0, 0], ["Th", "3g", 0.7567, 0, 0.5], ["Tc", "1a", 0, 0, 0], ["In", "2d", "1/3", "2/3", 0.5]], "relaxed_in": "r²SCAN", "starting_structure": "a calculated one from the Open Quantum Materials Database"}, "ground_state": {"method": "r²SCAN", "program": "our DFT code", "energy_above_hull_meV_per_atom": 0, "magnetic_order": "none"}, "notes_on_the_results": {"notes": ["Within 1.5 eV of the Fermi level the density of states, per eV and atom and averaged over about 0.1 eV, is highest (1.91) at +1.40 eV. Within 1.5 eV of the Fermi level it is lowest (0.60) at −1.20 eV."]}, "run_times": {"this_property": ["Our DFT code, r²SCAN single point with density of states (9 atoms, 225 k-points, 1,377-point k-mesh for the density of states): 61 s on 16 vCPUs (Intel Xeon)."]}}